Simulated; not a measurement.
{"formula": "Tl2CeSe3", "space_group": "C2/m", "property": "electric field gradients and quadrupole couplings", "method": {"name": "r²SCAN+rVV10", "program": "dft", "known_error": "In our tests on 74 crystals, 83 quadrupole couplings of various elements lay typically 10% from the measured ones, and within 25% four times in five, though small ones can be far off."}, "notes": ["The gradients are for atoms at rest. Vzz is the tensor's principal value of largest size. A site's number counts its element's sites in the structure's order.", "Spin–orbit coupling is left out, which can move the gradients at and beside Tl and Ce. In our tests it moved some heavy elements' by next to nothing, and Bi's in Bi₂Se₃ by over half.", "We haven't compared a gradient at Tl1, Tl2 and Tl3 with measurement, so the known error doesn't cover it.", "The remaining notes are on the crystal's structure and ground state.", "r²SCAN leaves the 4f electron of trivalent Ce at the Fermi level, which can make an insulator a metal. A partly filled 4f shell has several states in r²SCAN, and a calculation can end in one that is up to 0.1 eV per atom above the lowest."], "caution": "Some of these results are doubtful; see the notes after them.", "values": {"sites": {"Tl1": {"Vzz_1e21_V_per_m2": -16.4, "asymmetry": 0.09}, "Tl2": {"Vzz_1e21_V_per_m2": 6.15, "asymmetry": 0.91}, "Tl3": {"Vzz_1e21_V_per_m2": 9.58, "asymmetry": 0.49}, "Ce": {"Vzz_1e21_V_per_m2": null}, "Se1": {"Vzz_1e21_V_per_m2": -5.13, "asymmetry": 0.79, "Vzz_axis": "along b"}, "Se2": {"Vzz_1e21_V_per_m2": -4.6, "asymmetry": 0.75, "Vzz_axis": "at 41° to its shortest bond (to Ce)"}}}, "structure": {"cell": {"a": 7.57, "b": 12.833, "c": 7.85, "beta": 107.66}, "sites": [["Tl", "2a", 0, 0, 0], ["Tl", "2d", 0, 0.5, 0.5], ["Tl", "4g", 0, 0.348, 0], ["Ce", "4h", 0, 0.1694, 0.5], ["Se", "4i", 0.1981, 0, 0.7032], ["Se", "8j", 0.2389, 0.1859, 0.2774]], "relaxed_in": "r²SCAN+rVV10", "starting_structure": "a calculated one from the Alexandria database"}, "ground_state": {"method": "r²SCAN+rVV10", "program": "dft", "energy_above_hull_meV_per_atom": 13, "magnetic_order": "none"}, "notes_on_the_results": {"notes": ["In 10²¹ V/m², Vzz comes out as −1.46 (asymmetry 0.60) at Ce. That isn't given as a value, since the f shell may be partly filled, and this calculation can't be relied on for which of its orbitals are filled.", "By Löwdin's projections, Se1's p orbital along the axis of Vzz holds 1.51 electrons, and the two across it 1.48 each on average; Se2's p orbital along the axis of Vzz holds 1.52 electrons, and the two across it 1.49 each on average. These counts move charge from anions to cations, so they compare only between sites with like neighbours, and to about 0.03 electron. In our tests an imbalance of under 0.2 electron followed the gradient poorly.", "Where the asymmetry is near 1, Vzz's sign and axis say little.", "The remaining notes are on the crystal's structure and ground state.", "In r²SCAN+rVV10, a gap as narrow as this crystal's is often half the real one, or less.", "Its Ce comes out tetravalent, with no moment, which is doubtful in a compound without N, O, F or Cl: in our tests Ce was trivalent in all 30 such compounds that had a gap and a measured structure, though most of their formulas ask for that. So the real crystal, if it exists, may have moments on Ce, and then a narrower gap or none, whatever the method's usual error."]}, "run_times": {"this_property": ["r²SCAN+rVV10 single point with electric field gradients (12 atoms, 5×5×5 k-mesh): 28 s on 16 vCPUs (Intel Xeon).", "r²SCAN+rVV10 single point (12 atoms, 5×5×5 k-mesh): 43 s on 16 vCPUs (Intel Xeon).", "Together these used 19 vCPU-minutes."]}}